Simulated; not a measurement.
{"material": "amorphous Ti₅₇Si₂₉Ta₁₄ oxide", "nominal_atomic_percent": {"O": 67.43, "Si": 9.45, "Ta": 4.56, "Ti": 18.57}, "how_its_cells_were_made": "The learned potential PET-MAD-S 1.6 cooled 6 melts of about 100 atoms (starting temperature 3500 to 4200 K) at 78 to 91 K/ps, with its pressure corrected to DFT's, to 45% of their starting temperature, and then to 300 K in a few ps. VASP, in r²SCAN+rVV10 without spin, then relaxed each glass's atoms and volume at 0 K. Springs kept the hot anions from pairing. So fast a quench leaves more disorder than a real glass has, and the composition may really crystallise or unmix.", "cell": "Number 6 of 6. One cell's values scatter about the glass's.", "atoms_in_the_cell": {"O": 69, "Si": 9, "Ta": 6, "Ti": 18}, "structure": {"method": "A learned potential's quench, last relaxed in r²SCAN+rVV10 by our DFT code.", "cubic_cell_side_angstrom": 10.736, "positions_angstrom": {"O": [[9.66, 6.85, 6.52], [7.41, 1.29, 10.28], [9.55, 4.95, 8.52], [8.09, 2.87, 8.15], [3.43, 3.97, 7.84], [8.15, 8.15, 8.83], [8.87, 1.12, 6.03], [4.66, 5.85, 6.45], [9.83, 2.85, 3.55], [9.01, 4.01, 5.95], [0.76, 6.96, 2.23], [5.02, 1.24, 3.93], [3.02, 0.61, 1.43], [1.36, 3.32, 9.03], [9.82, 7.09, 10.61], [7.17, 3.04, 4.47], [7.9, 5.61, 3.76], [0.57, 9.8, 2.32], [4.38, 9.77, 5.65], [6.05, 3.72, 7.11], [5.24, 8.12, 7.46], [5.47, 10.24, 8.57], [4.21, 3.62, 5.27], [0.58, 0.92, 4.48], [2.25, 2.54, 3.64], [7.0, 9.36, 0.37], [9.73, 5.05, 1.85], [7.51, 9.61, 6.49], [7.7, 3.06, 1.61], [3.11, 1.5, 6.47], [3.15, 7.89, 4.21], [6.69, 6.77, 1.36], [0.93, 5.23, 10.29], [4.3, 9.61, 10.6], [9.84, 3.24, 10.64], [6.11, 3.74, 10.04], [7.64, 0.07, 3.96], [4.74, 1.53, 10.24], [4.33, 5.35, 0.59], [2.84, 2.94, 0.37], [0.51, 4.95, 4.13], [0.94, 8.98, 10.52], [3.41, 5.45, 3.17], [1.71, 9.41, 5.75], [2.91, 10.51, 3.7], [2.56, 9.34, 8.42], [7.81, 8.25, 3.65], [5.92, 0.73, 1.45], [7.04, 7.07, 5.83], [1.29, 5.71, 7.42], [4.94, 3.18, 1.98], [0.7, 0.83, 7.48], [0.54, 1.71, 1.32], [5.65, 9.41, 2.84], [5.52, 6.74, 3.86], [6.71, 5.97, 8.09], [0.83, 3.3, 6.32], [2.18, 0.93, 9.54], [4.16, 7.54, 1.77], [8.77, 0.31, 1.73], [10.13, 0.33, 9.89], [10.49, 9.27, 7.81], [7.93, 5.55, 10.29], [3.18, 6.79, 9.16], [9.65, 9.49, 5.37], [5.56, 7.4, 10.07], [1.47, 4.36, 1.8], [6.24, 1.15, 6.44], [8.9, 8.49, 1.44]], "Si": [[4.05, 6.94, 3.28], [8.34, 10.47, 5.33], [3.21, 1.37, 10.71], [5.17, 6.75, 0.76], [7.08, 6.94, 4.19], [0.44, 5.41, 2.56], [5.92, 6.74, 6.95], [4.56, 4.26, 6.7], [3.05, 9.35, 4.85]], "Ta": [[4.09, 8.49, 9.05], [7.85, 7.6, 10.71], [9.16, 1.36, 0.3], [10.25, 5.12, 6.86], [8.29, 3.84, 3.22], [7.59, 2.58, 6.36]], "Ti": [[2.23, 5.24, 8.81], [6.1, 2.57, 0.71], [0.94, 10.1, 9.11], [0.36, 10.55, 5.94], [9.72, 5.26, 10.52], [5.73, 10.21, 6.78], [9.02, 8.41, 7.26], [4.63, 0.08, 2.62], [1.86, 2.22, 7.64], [5.88, 10.63, 10.36], [1.35, 0.61, 2.6], [0.67, 3.07, 4.49], [3.51, 4.27, 1.79], [0.99, 3.31, 0.18], [7.52, 9.67, 2.47], [0.03, 8.35, 1.25], [3.66, 1.99, 4.8], [7.22, 4.38, 8.82]]}}, "density": {"method": "The volume that VASP's r²SCAN+rVV10 gave after the learned potential's quench.", "known_error": "It was 4% from the measured density (root mean square) in 45 oxide glasses and dense films.", "g_per_cm3": 4.43}, "thermal_conductivity": {"method": "Calculated by the harmonic theory of Allen and Feldman, in r²SCAN+rVV10 without spin, by our plane-wave PAW DFT code. That relaxed the cell's atoms again at its volume, to 0.003 eV/Å, and found its force constants by perturbation theory, at 500 eV and Γ. They were interpolated to 4×4×4 wavevectors, with the long-ranged forces of the Born charges. A mode's diffusivity sums its couplings to the others by the heat flux, and we gave that sum's delta function a Gaussian's standard deviation of 1.2 meV, which is four spacings of the lower half of the modes. The modes have Bose–Einstein statistics, and the structure is frozen at every temperature. Anharmonicity, the long free paths of sound waves, any electrons' heat and a film's interfaces are left out.", "known_error": "It usually reads low, and it failed its check on films. For about 55 bulk oxide glasses at room temperature, it gave a median 0.8 of the measured value, and 0.65 to 1.1 for eight in ten. About a quarter of those were measured as diffusivities, which we multiplied by our own heat capacities. For 19 oxide and nitride films the median was 0.8 too, but that range was 0.5 to 1.6, and it predicted the changes between one laboratory's films no better than assuming none. In–Zn and In–Ga–Zn oxides read 0.45 to 0.75, and no oxide of Hf or Zr could be checked. Other temperatures are nearly unchecked, and the cold values can be much lower still, as Si₃N₄'s was at 100 K.", "at_300_k_w_per_m_k": 0.976, "along_x_y_and_z_at_300_k_w_per_m_k": [0.931, 1.04, 0.953], "by_temperature_w_per_m_k": {"100 K": 0.452, "150 K": 0.649, "200 K": 0.793, "250 K": 0.898, "300 K": 0.976, "400 K": 1.08, "500 K": 1.14, "600 K": 1.18}}, "dielectric_response": {"method": "Perturbation theory in r²SCAN+rVV10 by our DFT code, on a shifted 2×2×2 mesh, with the ions' part from the harmonic modes at Γ. One soft mode can dominate that part in a cell.", "known_error": "These weren't themselves checked against measurements. In 356 oxide cells both constants were a median 2% above those of a method in VASP, whose static constant erred by about 25% against measured oxides. That one was 1.6 to 1.8 times too high for five of nine films with much La or Zr, and only 0.4 to 0.6 of the four highest measured constants, those of Nb₂O₅, SrTa₂O₆, LaLuO₃ and a bismuth borate.", "electronic_dielectric_constant": 4.37, "static_dielectric_constant": 20.3, "mean_born_charges_e": {"O": -2.36, "Si": 3.86, "Ta": 6.1, "Ti": 5.07}}, "run_times": ["r²SCAN+rVV10 relaxation, perturbation theory with a field and Allen–Feldman sums in our DFT code (102 atoms): 560 s on 16 vCPUs (AMD EPYC)."]}